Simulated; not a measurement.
{"formula": "NaCa2LaO4", "space_group": "P2/m", "property": "orbital make-up of the electronic states", "method": {"name": "r²SCAN, with Löwdin's projections of the states", "program": "our DFT code", "known_error": "In our tests on 61 crystals, our DFT code and VASP agreed within 0.05 eV on a centre and 1 point on a share nine times in ten, but another choice of orbitals often changes a share by 10 to 60% of itself, and typically moves a centre by 0.1 eV, or by 0.3 for an early metal's d and 0.7 for a metal's p."}, "notes": ["Our DFT code projects the states on free atoms' orbitals, made orthogonal by Löwdin's method, and our own script averages over energy, so counts and shares are approximate.", "A shell's centre is the mean energy of the middle 80% of its filled states, over all its element's atoms, and its marks are the means around their 10% and 90% points. Its count includes its share of the bonds, so a formally empty shell has one too.", "What a shell has below the lowest energy that is counted, as in the 2s bands of N, O and F, is left out, so its count can be short.", "Energies are from the valence-band top, and states are counted down to −12 eV. A shell may have gaps between its marks, so its centre is a mean and needn't be a level. Weight in a distant band can pull a mark far out, and the centre too.", "The shares of the highest filled and the lowest empty state are means over any states that are degenerate with them. Those within 0.3 eV can differ, since a flatter band nearby can outweigh that state.", "The rest of the states lies in shells that aren't named, such as most elements' outer s, or in no orbital, as between the atoms. Most metals' empty p shells aren't projected on, so their neighbours' counts and shares take in part of that weight.", "The empty d shell of Ca is projected on for the shares, and not for the counts.", "The d shells of Ca and La are wide enough to take in part of the neighbours' states, so their weight in the filled states can be too high.", "The f shell of La is empty in the free atom, so its count is mixed in from other states, and its weight in the filled states depends much on the projection.", "The remaining notes are on the crystal's structure and ground state.", "The gap in r²SCAN is typically 20 to 30% too narrow, by our tests."], "values": {"filled_shells": {"La 5d": {"electrons_per_atom": 1.3, "centre_eV": -1.95, "lower_mark_eV": -2.6, "upper_mark_eV": -1.0}, "La 4f": {"electrons_per_atom": 0.3, "centre_eV": -1.04, "lower_mark_eV": -2.1, "upper_mark_eV": -0.2}, "O 2p": {"electrons_per_atom": 5.2, "centre_eV": -1.29, "lower_mark_eV": -2.3, "upper_mark_eV": -0.4}}, "shares_within_0.3_eV_of_the_valence_band_top_percent": {"O 2p": 89, "Ca 3d": 3, "La 4f": 2, "La 5d": 1, "the rest": 5}, "shares_within_0.3_eV_of_the_conduction_band_bottom_percent": {"La 5d": 60, "Ca 3d": 33, "O 2p": 5, "La 4f": 1, "the rest": 1}, "shares_of_the_highest_filled_state_percent": {"O 2p": 90, "La 4f": 4, "the rest": 6}, "shares_of_the_lowest_empty_state_percent": {"La 5d": 59, "Ca 3d": 36, "O 2p": 4, "the rest": 1}}, "structure": {"cell": {"a": 5.864, "b": 3.517, "c": 5.993, "beta": 107.93}, "sites": [["Na", "1a", 0, 0, 0], ["Ca", "1f", 0, 0.5, 0.5], ["Ca", "1g", 0.5, 0, 0.5], ["La", "1e", 0.5, 0.5, 0], ["O", "2m", 0.2536, 0, 0.7449], ["O", "2n", 0.2695, 0.5, 0.2673]], "relaxed_in": "r²SCAN", "starting_structure": "a calculated one from the Alexandria database"}, "ground_state": {"method": "r²SCAN", "program": "our DFT code", "energy_above_hull_meV_per_atom": 51, "magnetic_order": "none"}, "run_times": {"this_property": ["Our DFT code, r²SCAN single point with density of states, 2 runs (8 atoms, 175 k-points, 1,600-point k-mesh for the density of states): 13 to 22 s each on 16 vCPUs (Intel Xeon).", "Of these, the runs added for the analysis of the shells (methods run: r²SCAN) used 5.9 vCPU-minutes.", "Of these, the runs added for the analysis of the band edges (methods run: r²SCAN) used 3.5 vCPU-minutes.", "A calculation may also rest on runs that weren't added for it."]}}